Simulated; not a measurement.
{"property": "binding of a point defect to a dislocation", "host": "GaSb", "host_structure": "zinc-blende", "dislocation": "30° Shockley partial", "burgers_vector": "1/6⟨112⟩, 2.50 Å long", "line": "⟨110⟩", "glide_plane": "{111}", "core": "Sb core", "form": "glide set, with its core atoms paired along the line", "defect": "B in place of Ga", "series": ["Substitutes for Ga, and its vacancy, at the 30° Shockley partial (Sb core) in GaSb, by defect", "B in place of Ga at the dislocations of GaSb, by dislocation"], "definition": "The defect's energy in the perfect crystal less that at its best place found at the core, each over the same cell without it, so that a positive value means attraction. The defect is defined by the atoms added and removed, and may take any shape. The main value has the Fermi level at the middle of each method's own gap, and on each side the charge that HSE06 makes stable there, among those found. The cores' own bands keep their filling.", "cell": "A periodic cell of 576 atoms, 17.3 Å long along the line, has two straight dislocations of opposite sign, joined by a ribbon of intrinsic stacking fault. Each lies 21 Å from the nearest other, and the cell was strained to cancel its mean stress, except along the line. The two cores are chemically unlike, and can carry opposite charges, which shifts each one's electrostatic potential. One dislocation takes the defect.", "method": "Plane-wave PAW DFT in our DFT code, at 0 K, with no vibrations or spin–orbit coupling. Every run has a cutoff of 330 eV (the middle of its fade, and below the program's default for many elements), with our DFT code's larger frozen core for Sb, and Gaussian smearing of 0.01 eV. r²SCAN relaxed the structures, at its own lattice. The values in HSE06 and a dielectric-dependent r²SCAN hybrid (6.4% exact exchange, which is 1/ε∞ in r²SCAN) are single points on those. Each supercell's energy follows our DFT code's search for lower electronic states, magnetic ones included. The reference is a perfect supercell of 576 atoms with the same length along the line. Forces are under 0.02 eV/Å, at the k-point (¼, ¼, ¼). Charged cells have Kumagai and Oba's correction, with r²SCAN's static permittivity (a mean of 16.8), and the two cells are aligned by the potential at the atoms farthest from the cores. A charge counts only where our own test finds its carriers bound to the defect, and not spread through the cell or along a core. A carrier that only a hybrid's own relaxation would trap is missed.", "search": "At the core the learned potential PET-MAD made 68 relaxations, from unlike sites and from random leaps. At each charge of the main search another learned potential relaxed 48 starts. DFT relaxed 15 structures: the lowest of those and some sites picked for their strain or bonding, and at other charges its own lowest and some with a bond opened. The perfect crystal was searched likewise, with 3 in DFT.", "known_errors": "This kind of calculation missed its small check against measurements. In Si, r²SCAN binds neutral O 44% and neutral B 90% more strongly than measured, and neutral Au 53% more weakly, though measurements average over sites. A weaker check of sites, mostly against images of nitride alloys, passed with 9 of 10: in eight cases in GaN, AlN and diamond (four from one experiment) r²SCAN puts the solute on the observed side of the core, as its size alone would, and in GaN it picks the dislocation that gathers more Al, but not the one that gathers more Mg. Binding energies in other hosts, and the charge levels, are unchecked. In 15 repeats, a cell with 1.8 times the atoms changed r²SCAN's binding by 0.025 eV (3%) on average, and by up to 0.08 eV (20%) for a charged dopant in GaAs. In 5, a longer line changed it by 0.016 eV (1%) on average. In 29 random cases, two searches from different seeds, one twice as wide and neither with exchanges of atoms, gave main values within 0.05 eV in 25. For a vacancy and an interstitial in SiC they differed by 0.6 and 0.7 eV (19 and 66%). In 6 cases the energy at some charge differed by over 0.1 eV, so the other charges and the levels are less sure. On 67 bindings in 14 semiconductors, r²SCAN in VASP differed by 0.024 eV (2%) on average, and at most by 0.18 eV (43%), for Cu in InP. That leaves out five in which VASP ended in another spin state, and those in which it gave no value. In 58 tests of r²SCAN, PBEsol and RPBE on small cells, these settings gave forces within 0.5% of those at 600 eV with the default cores.", "doubts": ["Some of these results are doubtful; see the notes after them."], "charge": {"at_the_core": 0, "in_the_perfect_crystal": 0}, "binding_energy_eV": {"r²SCAN": 0.25, "HSE06": 0.27, "dielectric-dependent r²SCAN hybrid": 0.26}, "agreement": "All find attraction. They span 0.02 eV, or 8% of their mean size.", "by_charge": {"+2": {"r²SCAN at the core": "leaves holes in a band", "r²SCAN in the perfect crystal": "leaves holes in a band"}, "0": {"r²SCAN at the core": "4 Sb at 2.32–2.37 Å, 0.0 μB", "r²SCAN in the perfect crystal": "4 Sb at 2.37 Å, 0.0 μB", "binding_eV": {"r²SCAN": 0.25, "HSE06": 0.27}}, "−2": {"r²SCAN at the core": "4 Sb at 2.33–2.43 Å, 0.0 μB, but not stable while the clean core is neutral, so the core itself may hold these carriers", "r²SCAN in the perfect crystal": "leaves electrons in a band"}}, "charge_levels": {"about": "Transitions between the charges that count, in eV above the perfect crystal's valence edge, so with no shallow, hydrogen-like ones. HSE06 has only the charges that r²SCAN makes stable in or near its gap, at the core or in the crystal. The core's are given only within the window in which the clean core stays neutral, as judged by the clean array's bands and by opening a bond to trap two carriers.", "r²SCAN": {"crystal's_gap": 0.42, "in_the_perfect_crystal": "none found", "window": [0.09, 0.36], "at_the_core": "none found", "binding_eV_with_the_Fermi_level_at_the_window's_ends": [0.25, 0.25]}, "HSE06": {"crystal's_gap": 0.78, "in_the_perfect_crystal": "none found", "window": [0.1, 0.65], "at_the_core": "none found", "binding_eV_with_the_Fermi_level_at_the_window's_ends": [0.27, 0.27]}}, "by_place": {"about": "r²SCAN's binding at each unlike place that it relaxed, with the charge 0 there and in the perfect crystal. It leaves out 1 where the defect didn't hold that charge or the other dislocation changed, which may be lower.", "columns": ["x from the core's middle (Å)", "y", "the clean site's volume (% over the crystal's)", "nearest atoms", "binding (eV)"], "rows": [[1.1, -7.3, -2.6, "4 Sb at 2.32–2.37 Å", 0.25], [-0.2, -3.8, -0.3, "4 Sb at 2.32–2.42 Å", 0.18], [-0.1, -3.8, 0.0, "4 Sb at 2.35–2.36 Å", 0.17], [2.2, -0.1, -0.8, "4 Sb at 2.32–2.41 Å", 0.12], [-8.9, -10.7, 0.1, "4 Sb at 2.37–2.38 Å", -0.01, "between the dislocations"], [2.1, -0.1, 7.4, "4 Sb at 2.38–2.41 Å", -0.27]]}, "structures_in_r²SCAN": {"about": "Of the main states. Atoms are given in Å from the guest, with z along the line, and at the core y normal to {111}. The crystal's nearest neighbours are 2.66 Å apart. A Löwdin charge depends on its basis, and suits only a comparison of the two places.", "clean_core": {"period_ang": 8.67, "in_8.67_ang_of_line": {"rings_of_3_4_5_or_7_atoms": {"5": 3}, "atoms_without_their_four_usual_neighbours": {"Sb bonded to 3 Ga and 1 Sb": 2}}, "shortest_and_longest_bonds_ang": {"Ga–Sb": [2.61, 2.76], "Sb–Sb": [2.93, 2.93]}, "least_and_greatest_bond_angle_deg": [92, 123]}, "at_the_core": {"ang_from_the_core's_middle": 7.4, "side": "the extra half-plane's (compressed)", "clean_site's_Voronoi_volume_percent_over_the_crystal's": -2.6, "clean_site's_neighbours": {"Sb": 4}, "electron's_potential_energy_at_the_clean_site_over_the_far_atoms'_eV": -0.01, "nearest_atoms": "4 Sb at 2.32–2.37 Å", "ang_off_its_site": 0.07, "host_atoms_that_moved_over_0.3_bonds": 0, "Lowdin_charge_e": -0.63, "moment_added_to_the_cell_muB": 0.0, "atoms": ["B 0.00 0.00 0.00", "Sb 0.01 2.32 -0.01", "Sb 1.10 -0.72 1.93", "Sb -2.24 -0.73 0.10", "Sb 1.09 -0.72 -1.98", "Ga 3.64 0.11 1.97", "Ga 1.22 -3.39 2.09", "Ga -2.46 -3.38 0.09", "Ga -1.28 3.43 -2.03", "Ga -1.25 3.42 2.08", "Ga -3.70 0.04 -1.99", "Ga 1.22 -3.38 -2.17", "Ga -0.05 0.11 4.25", "Ga -0.05 0.11 -4.26", "Ga 2.39 3.54 -0.21", "Ga 3.63 0.10 -2.27", "Ga -3.68 0.05 2.26"]}, "in_the_perfect_crystal": {"nearest_atoms": "4 Sb at 2.37 Å", "ang_off_its_site": 0.0, "host_atoms_that_moved_over_0.3_bonds": 0, "Lowdin_charge_e": -0.61, "moment_added_to_the_cell_muB": 0.0, "relaxation_volume_from_the_cell's_pressure_ang3": -25.3, "atoms": ["B 0.00 0.00 0.00", "Sb 0.00 2.37 0.00", "Sb -2.23 -0.79 0.00", "Sb 1.12 -0.79 1.94", "Sb 1.12 -0.79 -1.94", "Ga -1.23 3.46 2.13", "Ga -1.23 3.46 -2.13", "Ga -3.67 0.00 2.13", "Ga -3.67 0.00 -2.13", "Ga 2.46 3.46 0.00", "Ga -2.44 -3.47 0.00", "Ga 1.22 -3.47 2.12", "Ga 3.68 0.00 2.12", "Ga 1.22 -3.47 -2.12", "Ga 3.68 0.00 -2.12", "Ga 0.00 0.00 4.26", "Ga 0.00 0.00 -4.26"]}}, "notes_on_the_results": {"doubts": ["Our DFT code warned of gap_may_close in HSE06 and the dielectric-dependent r²SCAN hybrid."]}, "run_times": ["r²SCAN relaxation of the host alone in the dipole's cell, with a search for lower electronic states, in our DFT code (576 atoms): 65 s on one H100.", "a search of a defect's sites and shapes, with the learned potential PET-MAD, 2 runs (576 atoms): 220 to 228 s each on 16 vCPUs (AMD EPYC, Intel Xeon).", "r²SCAN relaxation of the defect in the dipole's cell, with a search for lower electronic states, in our DFT code, 15 runs (576 atoms): 60 to 96 s each on one H100.", "relaxations with a learned potential, and not DFT, 6 runs (576 atoms): 5 to 9 s each on one shared H100.", "r²SCAN relaxation of the host after the guest has left, in the dipole's cell, with a search for lower electronic states, in our DFT code (576 atoms): 62 s on one H100.", "HSE06 single point of the defect in the dipole's cell, with a search for lower electronic states, in our DFT code, 2 runs (576 atoms): 135 to 141 s each on one H100.", "HSE06 single point of the host alone in the dipole's cell, with a search for lower electronic states, in our DFT code (576 atoms): 136 s on one H100.", "r²SCAN relaxation of carriers that the clean core traps, in the dipole's cell, with a search for lower electronic states, in our DFT code, 2 runs (576 atoms): 65 to 72 s each on one H100.", "HSE06 single point of carriers that the clean core traps, in the dipole's cell, with a search for lower electronic states, in our DFT code (576 atoms): 144 s on one H100.", "dielectric-dependent r²SCAN hybrid single point of the defect in the dipole's cell, with a search for lower electronic states, in our DFT code (576 atoms): 168 s on one H100.", "dielectric-dependent r²SCAN hybrid single point of the host alone in the dipole's cell, with a search for lower electronic states, in our DFT code (576 atoms): 178 s on one H100.", "r²SCAN relaxation of the host alone in the perfect supercell, with a search for lower electronic states, in our DFT code (576 atoms): 57 s on one H100.", "r²SCAN relaxation of the defect in the perfect supercell, with a search for lower electronic states, in our DFT code, 3 runs (576 atoms): 66 to 79 s each on one H100.", "HSE06 single point of the defect in the perfect supercell, with a search for lower electronic states, in our DFT code (576 atoms): 138 s on one H100.", "HSE06 single point of the host alone in the perfect supercell, with a search for lower electronic states, in our DFT code (576 atoms): 136 s on one H100.", "dielectric-dependent r²SCAN hybrid single point of the defect in the perfect supercell, with a search for lower electronic states, in our DFT code (576 atoms): 166 s on one H100.", "dielectric-dependent r²SCAN hybrid single point of the host alone in the perfect supercell, with a search for lower electronic states, in our DFT code (576 atoms): 161 s on one H100."]}